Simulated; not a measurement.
{"material": "Ca₀.₅Pb₀.₅Zr₀.₂₅Ge₀.₇₅O₃/LaAl₀.₇₅Y₀.₂₅O₃ on LaAl₀.₇₅Y₀.₂₅O₃(001)", "family": "junctions of perovskite oxides", "design": {"substrate": "LaAl0.75Y0.25O3", "face": "001", "first": "Ca0.5Pb0.5Zr0.25Ge0.75O3", "second": "LaAl0.75Y0.25O3"}, "junction": "Ca₀.₅Pb₀.₅Zr₀.₂₅Ge₀.₇₅O₃/LaAl₀.₇₅Y₀.₂₅O₃ on LaAl₀.₇₅Y₀.₂₅O₃(001)", "structure": "perovskite", "substrate": "LaAl₀.₇₅Y₀.₂₅O₃", "face": "(001)", "method": {"program": "dft", "version": "0.2.0 for most permittivities and relaxations of superlattices", "settings": "PAW at 520 eV. Each layer is relaxed in r²SCAN as a strained bulk crystal. Its band edges are those of a dielectric-dependent hybrid, which is PBE0 with its share of exact exchange set once to the inverse of the layer's electronic permittivity in r²SCAN. r²SCAN adds the shifts from a finer k-mesh and from spin–orbit coupling. The potentials at the atoms of an r²SCAN superlattice line up the two layers, whose middles are held while the interfaces relax, and the barriers are the mean of its two interfaces'."}, "check_against_measurements": {"summary": "The barrier for holes was compared with five measured junctions (Schafranek et al., 2011; Treske et al., 2015; Baniecki et al., 2017; Kim et al., 2019; Hoffmann et al., 2026), which are too few for a verdict. Two of the five are photoemission values that their authors think 0.3 and 0.4 eV too small, and two more junctions were left out since laboratories disagree. Its mean error was 0.58 eV in a value, more than the measured values' mean size of 0.34 eV, and 0.43 eV in a change between two junctions, which beats predicting no change (0.73 eV) only through one of the five. Two barriers calculated as 1.1 eV were measured as 0.16 and 0.30 eV, and one calculated as −0.54 eV as 0.15 eV. HSE06, which hadn't been chosen beforehand, did better on the same five, with 0.37 eV in a value and 0.16 eV in a change. The barrier for electrons did worse than predicting no change, with a mean error of 1.2 eV on six junctions, whose values were derived from valence offsets and gaps, or from tunnelling fits that their authors call underestimates (Kim et al., 2017 and 2019; Cho et al., 2021). Alloys and the gaps are unchecked.", "properties": {"barrier for holes": {"bar": "missed, with too few cases, an error in a change of 0.43 eV, against a bar of 0.35 and 0.73 for predicting no change, and an error in a value of 0.58 eV, against a bar of 0.17", "least_change_taken_as_resolved": "0.75 eV"}}, "failed": {"barrier for electrons": "an error in a change of 0.83 eV, against a bar of 0.13 and 0.27 for predicting no change"}}, "warnings": "An alloy is one small ordered cell, the interfaces are undoped, and the atoms don't vibrate. Whether a layer could be grown, or would relax its strain, separate or take another structure, is untested. Each bulk layer keeps a centre of inversion, so a ferroelectric is calculated unpolarised. The superlattice's free planes can polarise. In five junctions with a titanate, barring their moves in the plane changed the r²SCAN line-up by up to 0.05 eV. Relaxed in the DFT code's r²SCAN, eleven alloys' lattice constants lay from 0.1% below to 0.8% above the interpolated ones, so an alloy's strains can be out by that much. Two B cations in equal amounts are in rock-salt order, whose gap may be far from a random alloy's. The layers share an AO plane at one interface and a BO₂ plane at the other, and the barriers are the mean of the two. Those planes leave no charge even where the cations' valences differ, so any electron gas is left out.", "definitions": "The barrier for electrons is the second layer's conduction edge less the first's, and that for holes is the first's valence edge less the second's. Of the four methods, the last is the result, and the only one that the check against measurements speaks of. The substrate only sets the lattice in the plane. Strain is positive under tension, against a lattice that in an alloy is interpolated linearly between calculated ones.", "barriers_from_the_first_layer_into_the_second_eV": {"r²SCAN": {"electrons": 1.598, "holes": 0.609}, "HSE06": {"electrons": 1.68, "holes": 0.882}, "dielectric-dependent hybrid": {"electrons": 1.787, "holes": 0.979}, "that hybrid with spin–orbit coupling": {"electrons": 1.809, "holes": 0.985}}, "calculated_alignment": "straddling (type I)", "layers": [{"material": "Ca₀.₅Pb₀.₅Zr₀.₂₅Ge₀.₇₅O₃", "is_an_ordered_model_of_an_alloy": true, "strains_along_the_cell_vectors_in_the_plane_percent": [1.27, 1.27], "principal_strains_in_the_plane_percent": [1.27, 1.27], "strain_along_the_growth_percent": -0.43, "mean_bonds_A": {"Zr–O": 2.071, "Ge–O": 1.925}, "mean_B_O_B_angles_degrees": {"in the plane": 164.9, "across the plane": 161.6}, "electronic_permittivity_r2scan": 4.91, "share_of_exact_exchange": 0.204, "orbitals_of_the_edges_r2scan": {"valence": {"O 2s": 0.006, "O 2p": 0.681, "Ge 4p": 0.013, "Pb 6s": 0.297}, "conduction": {"O 2s": 0.134, "O 2p": 0.284, "Zr 5s": 0.022, "Zr 4d": 0.021, "Ge 4s": 0.517, "Pb 6s": 0.011}}, "gap_eV": {"r²SCAN": 2.525, "HSE06": 3.294, "dielectric-dependent hybrid": 3.628, "that hybrid with spin–orbit coupling": 3.6}, "structure_before_relaxing_A": {"symbols": ["O", "O", "O", "O", "O", "O", "O", "O", "O", "O", "O", "O", "Zr", "Ge", "Ge", "Ge", "Ca", "Pb", "Ca", "Pb"], "cell": [[5.522, 0.0, 0.0], [0.0, 5.522, 0.0], [0.0, 0.0, 7.653043]], "positions": [[1.24245, 1.51855, -0.191344], [4.00345, 1.24245, 0.191344], [1.51855, 4.27955, -0.191344], [4.27955, 4.00345, 0.191344], [0.276075, 0.0, 1.913261], [2.484925, 2.761, 1.913261], [1.24245, 1.51855, 4.017865], [4.00345, 1.24245, 3.635178], [1.51855, 4.27955, 4.017865], [4.27955, 4.00345, 3.635178], [-0.276075, 0.0, 5.739782], [3.037075, 2.761, 5.739782], [0.0, 0.0, 0.0], [2.761, 2.761, 0.0], [0.0, 0.0, 3.826522], [2.761, 2.761, 3.826522], [2.761, 0.0, 1.913261], [0.0, 2.761, 1.913261], [2.761, 0.0, 5.739782], [0.0, 2.761, 5.739782]]}, "structure_after_relaxing_A": {"symbols": ["O", "O", "O", "O", "O", "O", "O", "O", "O", "O", "O", "O", "Zr", "Ge", "Ge", "Ge", "Ca", "Pb", "Ca", "Pb"], "cell": [[5.522, 0.0, 0.0], [-0.0, 5.522, 0.0], [0.013841, 0.006521, 7.678143]], "positions": [[1.374934, 1.550507, 7.535859], [3.903787, 1.289763, 0.238782], [1.632054, 4.238759, 7.439361], [4.160906, 3.978014, 0.142283], [0.311325, -0.06483, 2.043602], [2.510004, 2.928954, 1.981363], [1.335327, 1.430918, 3.998782], [4.014174, 1.26399, 3.559976], [1.521666, 4.264531, 4.118167], [4.200513, 4.097604, 3.679361], [5.224515, 0.071351, 5.63454], [3.025836, 2.599567, 5.69678], [-0.0, 0.0, 0.0], [2.761, 2.761, 0.0], [0.00692, 0.003261, 3.839071], [2.76792, 2.764261, 3.839071], [2.754982, -0.132527, 2.015306], [-0.043793, 2.716694, 1.99718], [2.780859, 0.139048, 5.662836], [0.057633, 2.811827, 5.680962]]}}, {"material": "LaAl₀.₇₅Y₀.₂₅O₃", "is_an_ordered_model_of_an_alloy": true, "strains_along_the_cell_vectors_in_the_plane_percent": [0.0, 0.0], "principal_strains_in_the_plane_percent": [0.0, 0.0], "strain_along_the_growth_percent": 0.96, "mean_bonds_A": {"Al–O": 1.936, "Y–O": 2.175}, "mean_B_O_B_angles_degrees": {"in the plane": 158.1, "across the plane": 160.3}, "electronic_permittivity_r2scan": 4.4, "share_of_exact_exchange": 0.227, "orbitals_of_the_edges_r2scan": {"valence": {"O 2p": 0.948, "Y 4p": 0.006, "La 5p": 0.011, "La 5d": 0.017, "La 4f": 0.015}, "conduction": {"O 2s": 0.031, "O 2p": 0.056, "Y 4d": 0.008, "La 5d": 0.562, "La 4f": 0.343}}, "gap_eV": {"r²SCAN": 4.732, "HSE06": 5.857, "dielectric-dependent hybrid": 6.394, "that hybrid with spin–orbit coupling": 6.394}, "structure_before_relaxing_A": {"symbols": ["O", "O", "O", "O", "O", "O", "O", "O", "O", "O", "O", "O", "Al", "Al", "Al", "Y", "La", "La", "La", "La"], "cell": [[5.522, 0.0, 0.0], [0.0, 5.522, 0.0], [0.0, 0.0, 7.809]], "positions": [[1.24245, 1.51855, -0.195232], [4.00345, 1.24245, 0.195232], [1.51855, 4.27955, -0.195232], [4.27955, 4.00345, 0.195232], [0.27609, 0.0, 1.95225], [2.48491, 2.761, 1.95225], [1.24245, 1.51855, 4.099732], [4.00345, 1.24245, 3.709268], [1.51855, 4.27955, 4.099732], [4.27955, 4.00345, 3.709268], [-0.27609, 0.0, 5.85675], [3.03709, 2.761, 5.85675], [0.0, 0.0, 0.0], [2.761, 2.761, 0.0], [0.0, 0.0, 3.9045], [2.761, 2.761, 3.9045], [2.761, 0.0, 1.95225], [0.0, 2.761, 1.95225], [2.761, 0.0, 5.85675], [0.0, 2.761, 5.85675]]}, "structure_after_relaxing_A": {"symbols": ["O", "O", "O", "O", "O", "O", "O", "O", "O", "O", "O", "O", "Al", "Al", "Al", "Y", "La", "La", "La", "La"], "cell": [[5.522, 0.0, 0.0], [0.0, 5.522, 0.0], [-0.009253, 0.070993, 7.883595]], "positions": [[1.378184, 1.429634, 7.624519], [4.161838, 1.384603, 0.217085], [1.35091, 4.208391, 7.666509], [4.134563, 4.16336, 0.259075], [0.347309, 0.085542, 1.904316], [2.434323, 2.75848, 1.794451], [0.936857, 1.627287, 4.188919], [3.943861, 0.99094, 3.681636], [1.568886, 4.602054, 4.201958], [4.57589, 3.965706, 3.694675], [5.165438, -0.014548, 5.979279], [3.078424, 2.834513, 6.089143], [-0.0, -0.0, 0.0], [2.761, 2.761, 0.0], [-0.004626, 0.035497, 3.941797], [2.756374, 2.796497, 3.941797], [2.764251, -0.026788, 1.867159], [-0.008764, 2.688534, 1.879431], [2.748496, 0.097782, 6.016436], [-0.000489, 2.904459, 6.004164]]}}], "superlattice": {"thicknesses_A": {"Ca₀.₅Pb₀.₅Zr₀.₂₅Ge₀.₇₅O₃": 21.1, "LaAl₀.₇₅Y₀.₂₅O₃": 25.6}, "atoms_held": [1, 3, 6, 8, 11, 14, 17, 20, 23, 26, 29, 31, 34, 36, 39, 42, 45, 48, 51, 53, 56, 59, 63, 66, 70, 73, 76, 79, 82, 85, 89, 92, 95, 98, 102, 105, 108, 111, 115, 118], "structure_before_relaxing_A": {"symbols": ["O", "O", "O", "O", "O", "O", "O", "O", "O", "O", "O", "O", "O", "O", "O", "O", "O", "O", "O", "O", "O", "O", "O", "O", "O", "O", "O", "O", "O", "O", "O", "O", "O", "Zr", "Zr", "Zr", "Ge", "Ge", "Ge", "Ge", "Ge", "Ge", "Ge", "Ge", "Ca", "Ca", "Ca", "Pb", "Pb", "Pb", "Ca", "Ca", "Pb", "Pb", "Pb", "O", "O", "O", "O", "O", "O", "O", "O", "O", "O", "O", "O", "O", "O", "O", "O", "O", "O", "O", "O", "O", "O", "O", "O", "O", "O", "O", "O", "O", "O", "O", "O", "O", "O", "O", "O", "O", "O", "O", "Al", "Al", "Al", "Al", "Al", "Al", "Al", "Al", "Al", "Al", "Y", "Y", "Y", "La", "La", "La", "La", "La", "La", "La", "La", "La", "La", "La", "La", "La"], "cell": [[5.522, 0.0, 0.0], [-0.0, 5.522, 0.0], [0.00799, 0.24866, 46.736577]], "positions": [[1.369084, 1.792646, 46.594293], [1.374934, 1.550507, 7.535859], [1.388775, 1.557028, 15.214002], [3.917628, 1.296284, 7.916925], [3.931469, 1.302805, 15.595068], [1.626204, 4.480898, 46.497795], [1.632054, 4.238759, 7.439361], [1.645895, 4.24528, 15.117504], [4.174747, 3.984535, 7.820426], [4.188588, 3.991056, 15.498569], [0.311325, 5.45717, 2.043602], [0.325166, 5.463691, 9.721745], [0.339007, 5.470212, 17.399888], [2.510004, 2.928954, 1.981363], [2.523845, 2.935475, 9.659506], [2.537686, 2.941996, 17.337649], [1.335327, 1.430918, 3.998782], [1.349168, 1.437439, 11.676925], [1.363009, 1.44396, 19.355068], [4.014174, 1.26399, 3.559976], [4.028015, 1.270511, 11.238119], [4.041856, 1.277032, 18.916262], [1.521666, 4.264531, 4.118167], [1.535507, 4.271052, 11.79631], [1.549348, 4.277573, 19.474453], [4.200513, 4.097604, 3.679361], [4.214354, 4.104125, 11.357504], [4.228195, 4.110646, 19.035647], [5.224515, 0.071351, 5.63454], [5.238356, 0.077872, 13.312683], [3.025836, 2.599567, 5.69678], [3.039677, 2.606088, 13.374923], [3.053518, 2.612609, 21.053066], [0.0, -0.0, 0.0], [0.013841, 5.528521, 7.678143], [0.027682, 5.535042, 15.356286], [2.774841, 2.767521, 7.678143], [2.788682, 2.774042, 15.356286], [0.00692, 5.525261, 3.839071], [0.020761, 5.531782, 11.517214], [0.034602, 5.538303, 19.195357], [2.76792, 2.764261, 3.839071], [2.781761, 2.770782, 11.517214], [2.795602, 2.777303, 19.195357], [2.754982, 5.389473, 2.015306], [2.768823, 5.395994, 9.693449], [2.782664, 5.402515, 17.371592], [5.478207, 2.716694, 1.99718], [5.492048, 2.723215, 9.675323], [5.505889, 2.729736, 17.353466], [2.780859, 0.139048, 5.662836], [2.7947, 0.145569, 13.340979], [0.057633, 2.811827, 5.680962], [0.071474, 2.818348, 13.359105], [0.085315, 2.824869, 21.037248], [1.423186, 1.394322, 22.826716], [1.413933, 1.465315, 30.710311], [1.40468, 1.536308, 38.593906], [4.197587, 1.420284, 23.302877], [4.188334, 1.491277, 31.186472], [4.179081, 1.56227, 39.070067], [4.161838, 1.384603, 0.217085], [1.395912, 4.173079, 22.868706], [1.386659, 4.244072, 30.752301], [1.377406, 4.315065, 38.635896], [4.170312, 4.199041, 23.344867], [4.161059, 4.270034, 31.228462], [4.151806, 4.341027, 39.112057], [4.134563, 4.16336, 0.259075], [0.383058, 5.643223, 24.990108], [0.373805, 0.192216, 32.873703], [0.364552, 0.263209, 40.757298], [2.470072, 2.794161, 24.880243], [2.460819, 2.865154, 32.763838], [2.451566, 2.936147, 40.647433], [0.972606, 1.662968, 27.274711], [0.963353, 1.733961, 35.158306], [0.9541, 1.804954, 43.041901], [3.97961, 1.026621, 26.767428], [3.970357, 1.097614, 34.651023], [3.961104, 1.168607, 42.534618], [1.604635, 4.637735, 27.28775], [1.595382, 4.708728, 35.171345], [1.586129, 4.779721, 43.05494], [4.611639, 4.001387, 26.780467], [4.602386, 4.07238, 34.664062], [4.593133, 4.143373, 42.547657], [5.21044, 5.47214, 21.181476], [5.201187, 5.543133, 29.065071], [5.191934, 5.614126, 36.948666], [5.182681, 5.685119, 44.832261], [3.114173, 2.870194, 29.174935], [3.10492, 2.941187, 37.05853], [3.095667, 3.01218, 44.942125], [0.035749, 5.557681, 23.085792], [0.026496, 5.628674, 30.969387], [0.017243, 5.699667, 38.852982], [2.796749, 2.796681, 23.085792], [2.787496, 2.867674, 30.969387], [2.778243, 2.938667, 38.852982], [2.761, 2.761, 0.0], [0.031123, 5.593178, 27.027589], [0.02187, 5.664171, 34.911184], [0.012617, 5.735164, 42.794779], [2.792123, 2.832178, 27.027589], [2.78287, 2.903171, 34.911184], [2.773617, 2.974164, 42.794779], [2.8, 5.530893, 24.952951], [2.790747, 5.601886, 32.836546], [2.781494, 5.672879, 40.720141], [0.026985, 2.724215, 24.965223], [0.017732, 2.795208, 32.848818], [0.008479, 2.866201, 40.732413], [2.793498, 5.58447, 21.218633], [2.784245, 5.655463, 29.102228], [2.774992, 0.204456, 36.985823], [2.765739, 0.275449, 44.869418], [0.03526, 2.94014, 29.089956], [0.026007, 3.011133, 36.973551], [0.016754, 3.082126, 44.857146]]}, "structure_after_relaxing_A": {"symbols": ["O", "O", "O", "O", "O", "O", "O", "O", "O", "O", "O", "O", "O", "O", "O", "O", "O", "O", "O", "O", "O", "O", "O", "O", "O", "O", "O", "O", "O", "O", "O", "O", "O", "Zr", "Zr", "Zr", "Ge", "Ge", "Ge", "Ge", "Ge", "Ge", "Ge", "Ge", "Ca", "Ca", "Ca", "Pb", "Pb", "Pb", "Ca", "Ca", "Pb", "Pb", "Pb", "O", "O", "O", "O", "O", "O", "O", "O", "O", "O", "O", "O", "O", "O", "O", "O", "O", "O", "O", "O", "O", "O", "O", "O", "O", "O", "O", "O", "O", "O", "O", "O", "O", "O", "O", "O", "O", "O", "O", "Al", "Al", "Al", "Al", "Al", "Al", "Al", "Al", "Al", "Al", "Y", "Y", "Y", "La", "La", "La", "La", "La", "La", "La", "La", "La", "La", "La", "La", "La"], "cell": [[5.522, 0.0, 0.0], [0.0, 5.522, 0.0], [0.00799, 0.24866, 46.736577]], "positions": [[1.288453, 1.808659, 46.447271], [1.374934, 1.550507, 7.535859], [1.369869, 1.580202, 15.246389], [3.917628, 1.296284, 7.916925], [3.917443, 1.292844, 15.603485], [1.544189, 4.445886, 46.453454], [1.632054, 4.238759, 7.439361], [1.662741, 4.263321, 15.155225], [4.174747, 3.984535, 7.820426], [4.208387, 3.973036, 15.519528], [0.371874, 5.450385, 2.089052], [0.325166, 5.463691, 9.721745], [0.300351, 5.502614, 17.439401], [2.494132, 2.90136, 2.026096], [2.523845, 2.935475, 9.659506], [2.547091, 2.914919, 17.369322], [1.350713, 1.408785, 4.062183], [1.349168, 1.437439, 11.676925], [1.424523, 1.393048, 19.397352], [4.035755, 1.255475, 3.586954], [4.028015, 1.270511, 11.238119], [4.066555, 1.313345, 19.023323], [1.531558, 4.259719, 4.166454], [1.535507, 4.271052, 11.79631], [1.48351, 4.240431, 19.455629], [4.219024, 4.090078, 3.679451], [4.214354, 4.104125, 11.357504], [4.147076, 4.192132, 19.079726], [5.210534, 0.055057, 5.654378], [5.238356, 0.077872, 13.312683], [3.040408, 2.60262, 5.710161], [3.039677, 2.606088, 13.374923], [2.983344, 2.763827, 21.084341], [-0.054586, 0.01787, 0.086522], [0.013841, 5.528521, 7.678143], [0.02363, 5.539419, 15.379704], [2.774841, 2.767521, 7.678143], [2.792843, 2.776407, 15.368829], [0.017139, 5.530407, 3.869839], [0.020761, 5.531782, 11.517214], [0.033484, 5.52976, 19.268834], [2.73789, 2.753847, 3.856537], [2.781761, 2.770782, 11.517214], [2.79899, 2.771298, 19.223425], [2.766142, 5.361641, 2.104195], [2.768823, 5.395994, 9.693449], [2.77641, 5.429171, 17.402419], [5.42409, 2.733678, 2.021681], [5.492048, 2.723215, 9.675323], [5.524801, 2.744467, 17.412166], [2.780208, 0.141083, 5.700304], [2.7947, 0.145569, 13.340979], [0.040415, 2.815586, 5.693519], [0.071474, 2.818348, 13.359105], [0.096628, 2.784583, 21.230151], [1.487209, 1.347699, 22.869233], [1.413933, 1.465315, 30.710311], [1.401607, 1.539432, 38.592202], [4.2009, 1.418831, 23.213585], [4.188334, 1.491277, 31.186472], [4.176154, 1.557771, 39.063642], [3.835448, 1.210661, 0.323008], [1.421728, 4.183555, 22.868922], [1.386659, 4.244072, 30.752301], [1.380378, 4.320133, 38.6178], [4.158276, 4.221066, 23.198962], [4.161059, 4.270034, 31.228462], [4.157785, 4.337934, 39.097197], [4.174212, 3.95006, 0.19061], [0.339775, 5.618698, 24.954335], [0.373805, 0.192216, 32.873703], [0.376775, 0.249744, 40.739064], [2.527546, 2.81967, 24.831107], [2.460819, 2.865154, 32.763838], [2.440371, 2.958717, 40.630771], [0.961687, 1.666024, 27.216956], [0.963353, 1.733961, 35.158306], [0.96814, 1.799879, 42.999856], [3.959719, 1.002253, 26.74973], [3.970357, 1.097614, 34.651023], [3.977487, 1.204866, 42.436292], [1.606239, 4.638637, 27.261958], [1.595382, 4.708728, 35.171345], [1.551517, 4.764292, 43.073207], [4.630515, 3.977635, 26.75414], [4.602386, 4.07238, 34.664062], [4.57404, 4.167226, 42.495215], [5.314655, 5.575977, 21.096647], [5.203259, 5.54333, 29.053054], [5.191934, 5.614126, 36.948666], [5.143604, 5.721509, 44.726429], [3.110578, 2.868583, 29.158974], [3.10492, 2.941187, 37.05853], [3.150144, 2.887058, 44.922804], [0.069799, 5.550488, 23.064922], [0.026496, 5.628674, 30.969387], [0.020083, 5.697027, 38.837785], [2.795247, 2.790873, 22.99868], [2.787496, 2.867674, 30.969387], [2.775385, 2.942978, 38.844605], [2.746039, 2.741442, 0.087973], [0.024968, 5.587619, 26.994777], [0.02187, 5.664171, 34.911184], [0.006767, 5.750472, 42.712603], [2.79601, 2.829403, 26.993493], [2.78287, 2.903171, 34.911184], [2.778506, 2.989835, 42.778449], [2.800399, 5.534957, 24.895452], [2.790747, 5.601886, 32.836546], [2.787056, 5.674884, 40.68878], [0.036685, 2.741074, 24.901959], [0.017732, 2.795208, 32.848818], [0.00699, 2.865564, 40.707375], [2.81227, 5.553021, 21.173], [2.782738, 5.652903, 29.085131], [2.774992, 0.204456, 36.985823], [2.728686, 0.354655, 44.847272], [0.039756, 2.939231, 29.065852], [0.026007, 3.011133, 36.973551], [0.025672, 3.149942, 44.773459]]}}, "run_times": ["r²SCAN relaxation of a strained layer in the DFT code, 4 runs (20 atoms): 62 to 203 s each on 16 vCPUs (Intel Xeon).", "r²SCAN bands and permittivity of a strained layer in the DFT code, 2 runs (20 atoms): 154 to 200 s each on 16 vCPUs (Intel Xeon).", "r²SCAN, HSE06, dielectric-dependent hybrid and spin–orbit levels of a strained layer in the DFT code, 2 runs (20 atoms): 208 to 251 s each on 16 vCPUs (Intel Xeon).", "r²SCAN relaxation of the superlattice (120 atoms): 341 s on 16 vCPUs (Intel Xeon)."]}